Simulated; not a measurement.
{"material": "amorphous SiO₂/largely crystalline HfO₂ with an oxide layer of 75% Gd and 25% Ca", "family": "dipole layers between amorphous silica and largely crystalline hafnia", "design": {"dopant": "Gd", "codopant": "Ca", "share": 25}, "added_cations_1e14_per_cm2": {"Ca": 1.81, "Gd": 5.44}, "method": "Learned potentials made this structure. NEP89 quenched the two films, and PET-MAD relaxed them, and then, with every mass set to 25 u, melted the middle of the stack at 5000 K, held it at 3200 K for 4.5 ps, cooled it to 1400 K in 9 ps and then to 100 K, and relaxed it. r²SCAN in VASP at 420 eV (PAW, Γ point, dipole correction) then relaxed it for up to 12 steps, towards 0.12 eV/Å. Atoms tagged 0 stayed where the potentials put them, and those tagged 2 moved as one body. A threshold shift is the vacuum step of a blank, which is the same stack with a layer of HfO₂, less this stack's. The learned potential is poor for open 4f shells, so it melted Y in place of Gd, and only the DFT relaxation tells the two apart. There Gd is trivalent, with its 4f electrons held in the core, so their levels are left out of the gap. Our DFT code has no PAW file of Eu, Gd or Yb with 4f in the core, so VASP calculated these cells. The undoped ones are our DFT code's.", "check_against_measurements": "This method missed its check: for six elements, differences between mean shifts were 0.32 V off, where 0.25 was allowed and predicting no change gives 0.44. That supports a large change's direction, and not its size. The other quantities are unchecked. No measured shift was compared for Ca. Measured with Gd alone, in other stacks: about −0.35 V from a cap of unknown dose, though +0.11 V without the gate's silicon overlayer (Caraveo-Frescas et al., Applied Physics Letters, 2012).", "limits": "There is no silicon channel, gate metal or fixed charge, and the layer was put at the interface by hand. The potentials have no explicit long-range electrostatics. PET-MAD's energies favour large dipoles more than r²SCAN's do, so it probably exaggerates differences between layers. The slab's free faces can set its gap. The melt's height is fixed by an assumed volume for each oxide, which the added thickness mostly repeats.", "note": "This is one small glass. Its step scatters from glass to glass by 0.6 to 1.2 V, depending on the layer, so only the mean of many is a prediction. A state's shares are of its weight inside VASP's PAW spheres, and another division would give other shares.", "zero_of_the_shifts": "The blank only adds HfO₂ to HfO₂, which should shift nothing, yet its vacuum step lies 0.26 ± 0.05 V from that of the stack with no layer, for an unknown cause. So the zero of these shifts is unsure by about that much, and those from the blank were mostly more negative than the measured ones.", "threshold_shift_of_all_cells_V": {"mean": -0.67, "standard_error": 0.079, "cells": 127, "mean_from_the_stack_with_no_layer": -0.409}, "r2SCAN": {"vacuum_step_hafnia_less_silica_eV": -1.934, "slab_gap_eV": 3.92, "highest_filled_state_shares": {"O": 0.97, "Si": 0.0, "Hf": 0.0, "Gd": 0.0, "Ca": 0.02}, "lowest_empty_state_shares": {"O": 0.14, "Si": 0.0, "Hf": 0.86, "Gd": 0.0, "Ca": 0.0}, "threshold_shift_V": -0.065, "largest_force_left_eV_per_angstrom": 0.162, "dopants": {"Ca": {"effective_coordination_number": 4.07, "oxygen_bond_angstrom": 2.308, "share_of_its_oxygens_on_Si": 0.88, "share_of_its_oxygens_on_Hf": 0.25}, "Gd": {"effective_coordination_number": 4.81, "oxygen_bond_angstrom": 2.253, "share_of_its_oxygens_on_Si": 0.46, "share_of_its_oxygens_on_Hf": 0.58}}, "Si_O_Si_bridges": 41, "oxygens_on_one_Si": 14, "O_O_bonds": 0}, "HSE06_on_that_structure": {"slab_gap_eV": 5.115}, "structure_from_the_learned_potentials": {"cell_angstrom": [10.5, 10.5, 29.0], "elements": "O O O O Si O O Si O O O Si O O Si O O Si O O O O O O O O O O Si O Si O Si O O Si O Si O O O O Si O Si O O Si O O Si Si Si O O Si O O O O O Si Si O Si Si O Si Si Si O O O O O O O O O O O Hf Hf O Hf Hf O O O O O O O O O O O O O Hf O Hf O Hf O O O Hf O O O O Hf O O O O O Hf O Hf O Hf Hf Hf Hf Hf Hf Hf Hf O O O Hf Hf O O Hf O O O Hf O Hf O Gd O O Gd Ca O Gd O O Ca O Gd Gd O O Gd O O", "tags": "1011110101001111001100110100100110001000100101010101011100000001010010011121111122212121112221212222221212111222111122121121111121221222222211121111111111111111111", "positions_angstrom": [[1.046, 1.955, 9.87], [8.316, 8.392, 5.389], [5.651, 8.162, 14.206], [2.258, 10.364, 16.15], [10.438, 2.756, 10.825], [9.467, 1.416, 14.398], [6.318, 6.711, 5.211], [6.555, 0.884, 11.781], [1.421, 1.264, 5.464], [5.232, 0.758, 12.724], [6.534, 1.057, 5.889], [5.37, 5.598, 5.902], [5.474, 8.225, 9.674], [4.559, 5.718, 9.755], [10.376, 4.509, 13.416], [9.739, 1.576, 11.668], [9.181, 1.003, 5.531], [1.27, 0.757, 8.761], [10.479, 9.95, 13.117], [6.92, 2.368, 11.419], [0.269, 9.429, 5.665], [5.67, 9.144, 5.697], [0.411, 3.851, 11.969], [3.002, 7.537, 8.699], [2.613, 5.385, 7.505], [9.019, 7.58, 12.15], [7.86, 4.992, 8.067], [8.038, 2.604, 7.247], [4.771, 6.899, 13.669], [3.978, 0.631, 5.665], [2.709, 4.539, 6.121], [9.29, 6.227, 9.928], [5.362, 6.909, 10.587], [3.137, 3.019, 6.418], [5.168, 0.045, 7.963], [8.206, 8.943, 8.289], [1.224, 9.723, 9.308], [0.126, 0.5, 6.048], [1.202, 4.577, 5.529], [2.591, 0.856, 7.835], [5.524, 0.286, 15.295], [9.595, 8.329, 7.711], [6.825, 8.054, 5.972], [6.92, 6.472, 10.96], [2.78, 1.459, 6.334], [6.177, 0.064, 10.421], [8.992, 4.563, 5.727], [8.366, 7.278, 10.725], [10.44, 6.802, 5.737], [7.801, 0.208, 12.713], [10.389, 5.257, 6.21], [2.431, 8.687, 9.739], [3.793, 6.082, 8.346], [1.921, 7.938, 11.049], [9.478, 3.611, 9.808], [4.828, 1.322, 14.194], [3.939, 5.173, 5.234], [8.042, 10.459, 7.724], [7.034, 8.044, 7.601], [0.086, 0.824, 7.66], [4.993, 6.322, 7.303], [9.786, 8.22, 6.095], [7.77, 4.099, 6.717], [8.217, 8.662, 9.876], [9.235, 4.966, 8.936], [5.115, 9.828, 9.471], [6.305, 4.276, 6.059], [5.329, 0.082, 6.34], [9.394, 0.628, 12.952], [7.97, 1.132, 6.612], [10.423, 5.112, 7.844], [3.597, 9.824, 10.003], [3.429, 3.876, 16.085], [9.941, 7.049, 20.046], [5.695, 7.082, 23.735], [7.557, 8.513, 18.927], [4.464, 3.555, 20.154], [4.955, 9.451, 17.868], [4.376, 1.848, 18.064], [10.125, 8.93, 18.079], [8.458, 1.83, 21.973], [1.738, 8.827, 23.362], [4.324, 0.078, 22.262], [6.979, 3.287, 19.603], [9.571, 3.58, 22.262], [5.902, 5.084, 19.698], [5.736, 5.325, 21.779], [7.635, 7.542, 16.08], [0.472, 6.041, 13.733], [1.763, 0.179, 19.468], [8.137, 7.076, 23.788], [2.885, 0.078, 23.786], [3.209, 5.328, 21.974], [4.488, 0.087, 20.195], [0.444, 7.08, 23.734], [2.167, 5.531, 17.733], [5.695, 3.578, 23.737], [0.487, 8.826, 21.777], [2.886, 3.578, 23.789], [1.737, 5.328, 23.361], [8.136, 0.077, 23.786], [6.99, 8.827, 23.363], [2.456, 8.617, 18.202], [1.738, 1.826, 23.362], [2.01, 6.925, 19.915], [0.486, 5.328, 21.775], [6.99, 0.38, 19.55], [0.908, 8.722, 19.643], [4.747, 4.957, 18.087], [3.208, 1.829, 21.973], [8.46, 8.827, 21.973], [8.457, 5.329, 21.972], [6.018, 8.804, 16.106], [1.783, 3.585, 19.656], [9.428, 1.782, 18.142], [9.838, 0.093, 20.16], [8.136, 3.579, 23.789], [5.736, 1.82, 21.78], [3.564, 6.968, 18.232], [0.485, 1.819, 21.778], [3.143, 3.517, 18.116], [7.478, 5.55, 18.638], [6.988, 1.826, 23.364], [5.833, 9.084, 19.652], [3.063, 0.085, 17.841], [0.731, 5.378, 19.618], [0.552, 1.847, 19.51], [8.548, 3.732, 18.35], [4.323, 3.579, 22.266], [5.575, 1.8, 19.699], [2.886, 7.077, 23.787], [5.736, 8.826, 21.779], [4.92, 7.097, 19.865], [9.574, 0.079, 22.26], [6.988, 5.328, 23.364], [3.208, 8.828, 21.972], [0.445, 3.58, 23.731], [4.323, 7.08, 22.263], [5.696, 0.079, 23.735], [0.444, 0.078, 23.734], [9.774, 3.595, 20.102], [8.635, 10.309, 18.47], [10.0, 5.14, 17.935], [9.574, 7.078, 22.26], [4.666, 7.035, 12.032], [1.98, 5.352, 15.401], [0.687, 3.718, 14.627], [1.73, 2.051, 17.613], [5.531, 4.49, 15.933], [7.875, 6.837, 13.984], [4.785, 7.184, 16.671], [0.645, 7.981, 12.645], [5.809, 2.688, 14.465], [7.403, 3.383, 16.691], [6.803, 4.098, 12.526], [5.8, 5.62, 14.005], [1.405, 1.578, 15.235], [7.53, 1.525, 15.476], [3.277, 1.646, 14.269], [3.302, 6.615, 14.254], [8.826, 7.092, 17.889], [7.648, 10.25, 16.714], [8.762, 4.654, 13.495]]}, "structure_after_r2SCAN": {"cell_angstrom": [10.5, 10.5, 29.0], "elements": "O O O O Si O O Si O O O Si O O Si O O Si O O O O O O O O O O Si O Si O Si O O Si O Si O O O O Si O Si O O Si O O Si Si Si O O Si O O O O O Si Si O Si Si O Si Si Si O O O O O O O O O O O Hf Hf O Hf Hf O O O O O O O O O O O O O Hf O Hf O Hf O O O Hf O O O O Hf O O O O O Hf O Hf O Hf Hf Hf Hf Hf Hf Hf Hf O O O Hf Hf O O Hf O O O Hf O Hf O Gd O O Gd Ca O Gd O O Ca O Gd Gd O O Gd O O", "tags": "1011110101001111001100110100100110001000100101010101011100000001010010011121111122212121112221212222221212111222111122121121111121221222222211121111111111111111111", "positions_angstrom": [[1.027, 1.949, 9.871], [8.316, 8.392, 5.389], [5.215, 8.261, 13.952], [2.085, 10.368, 15.903], [10.311, 2.66, 10.76], [9.299, 1.48, 14.162], [6.318, 6.711, 5.211], [6.478, 0.862, 11.665], [1.421, 1.264, 5.464], [5.08, 0.756, 12.485], [6.534, 1.057, 5.889], [5.37, 5.598, 5.902], [5.478, 8.203, 9.55], [4.623, 5.654, 9.704], [9.996, 4.424, 13.363], [9.588, 1.385, 11.435], [9.181, 1.003, 5.531], [1.27, 0.757, 8.761], [10.42, 9.981, 13.107], [6.885, 2.348, 11.363], [0.269, 9.429, 5.665], [5.67, 9.144, 5.697], [0.143, 3.684, 12.01], [3.001, 7.506, 8.75], [2.613, 5.385, 7.505], [8.989, 7.642, 12.165], [7.86, 4.992, 8.067], [8.038, 2.604, 7.247], [4.335, 7.004, 13.423], [3.978, 0.631, 5.665], [2.709, 4.539, 6.121], [9.24, 6.194, 9.97], [5.328, 6.93, 10.496], [3.137, 3.019, 6.418], [5.168, 0.045, 7.963], [8.206, 8.943, 8.289], [1.232, 9.721, 9.284], [0.126, 0.5, 6.048], [1.202, 4.577, 5.529], [2.591, 0.856, 7.835], [5.184, 0.336, 15.039], [9.595, 8.329, 7.711], [6.825, 8.054, 5.972], [6.866, 6.57, 11.043], [2.78, 1.459, 6.334], [6.208, 0.016, 10.319], [8.992, 4.563, 5.727], [8.371, 7.307, 10.742], [10.44, 6.802, 5.737], [7.656, 0.151, 12.662], [10.389, 5.257, 6.21], [2.398, 8.67, 9.759], [3.793, 6.082, 8.346], [1.81, 7.932, 11.036], [9.434, 3.572, 9.739], [4.531, 1.347, 13.9], [3.939, 5.173, 5.234], [8.042, 10.459, 7.724], [7.034, 8.044, 7.601], [0.086, 0.824, 7.66], [4.993, 6.322, 7.303], [9.786, 8.22, 6.095], [7.77, 4.099, 6.717], [8.214, 8.664, 9.872], [9.235, 4.966, 8.936], [5.094, 9.797, 9.424], [6.305, 4.276, 6.059], [5.329, 0.082, 6.34], [9.269, 0.568, 12.804], [7.97, 1.132, 6.612], [10.423, 5.112, 7.844], [3.6, 9.771, 10.024], [3.122, 3.862, 15.831], [9.6, 7.079, 19.696], [5.359, 7.12, 23.368], [7.246, 8.559, 18.584], [4.146, 3.587, 19.803], [4.656, 9.499, 17.565], [4.09, 1.893, 17.753], [9.819, 8.981, 17.74], [8.122, 1.869, 21.606], [1.402, 8.866, 22.994], [3.988, 0.117, 21.895], [6.654, 3.334, 19.241], [9.235, 3.619, 21.895], [5.595, 5.119, 19.355], [5.4, 5.364, 21.412], [7.192, 7.564, 15.752], [0.114, 5.949, 13.605], [1.428, 0.212, 19.214], [7.801, 7.115, 23.42], [2.549, 0.117, 23.419], [2.873, 5.367, 21.607], [4.172, 0.131, 19.833], [0.108, 7.119, 23.366], [1.838, 5.533, 17.504], [5.359, 3.616, 23.37], [0.151, 8.865, 21.409], [2.55, 3.616, 23.422], [1.401, 5.366, 22.994], [7.8, 0.116, 23.418], [6.654, 8.866, 22.996], [2.167, 8.684, 17.971], [1.402, 1.864, 22.994], [1.66, 6.964, 19.608], [0.15, 5.367, 21.408], [6.676, 0.417, 19.187], [0.573, 8.769, 19.315], [4.395, 5.026, 17.8], [2.872, 1.868, 21.606], [8.124, 8.866, 21.605], [8.121, 5.368, 21.604], [5.633, 8.882, 15.807], [1.439, 3.62, 19.36], [9.12, 1.813, 17.813], [9.496, 0.123, 19.813], [7.8, 3.618, 23.422], [5.4, 1.859, 21.412], [3.218, 7.003, 17.97], [0.149, 1.858, 21.41], [2.83, 3.533, 17.861], [7.137, 5.57, 18.252], [6.652, 1.865, 22.996], [5.542, 9.129, 19.321], [2.782, 0.138, 17.622], [0.393, 5.413, 19.281], [0.234, 1.875, 19.181], [8.243, 3.763, 18.011], [3.987, 3.618, 21.898], [5.29, 1.838, 19.362], [2.55, 7.116, 23.42], [5.4, 8.864, 21.412], [4.608, 7.143, 19.541], [9.238, 0.118, 21.893], [6.652, 5.366, 22.996], [2.872, 8.867, 21.605], [0.109, 3.619, 23.364], [3.987, 7.119, 21.895], [5.36, 0.118, 23.368], [0.108, 0.117, 23.366], [9.433, 3.638, 19.756], [8.323, 10.35, 18.124], [9.682, 5.164, 17.594], [9.238, 7.117, 21.893], [4.424, 7.115, 11.797], [1.665, 5.365, 15.207], [0.299, 3.715, 14.632], [1.458, 2.034, 17.383], [5.251, 4.52, 15.686], [7.487, 6.87, 13.675], [4.325, 7.246, 16.354], [0.703, 7.956, 12.762], [5.468, 2.735, 14.176], [7.12, 3.385, 16.371], [6.402, 4.119, 12.291], [5.296, 5.682, 13.774], [1.129, 1.527, 14.928], [7.278, 1.552, 15.114], [2.971, 1.633, 13.846], [2.783, 6.851, 13.873], [8.498, 7.134, 17.485], [7.356, 10.259, 16.364], [8.378, 4.595, 13.365]]}, "run_times": ["melt and quench of 2 cells with the learned potential PET-MAD, 64 runs (163 atoms): 2,271 to 5,568 s each on 4 vCPUs (AMD EPYC, Intel Xeon).", "r²SCAN relaxation in VASP, 127 runs (163 atoms): 936 to 10,244 s each on 16 vCPUs (AMD EPYC, Intel Xeon).", "HSE06 single point in VASP, 4 runs (163 atoms): 1,462 to 2,427 s each on 16 vCPUs (AMD EPYC, Intel Xeon)."]}